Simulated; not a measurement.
{"formula": "Ac2PuN4", "space_group": "I4/mmm", "property": "band gap", "method": {"name": "HSE06, without phonons or spin–orbit coupling", "program": "dft", "known_error": "We have no test on such magnets, and in our tests on four magnetic dioxides of actinides HSE06 missed the measured gap by 0.3 eV on average."}, "notes": ["The least direct gap is taken within one spin.", "HSE06's band edges were sought on its k-mesh, at points where the ground state's bands lie at or near their edges, and where its own levels pointed to a narrower gap. So a place that symmetry doesn't fix is usually taken from those bands, and is only rough.", "HSE06 with spin–orbit coupling isn't set up here for magnets.", "Spin–orbit coupling, which is left out, splits a partly filled f shell, and may change this gap markedly.", "Coordinates of k are in the reciprocal axes of the conventional cell.", "The remaining notes are on the crystal's structure and ground state.", "A partly filled 5f shell has several states in r²SCAN, and a calculation can end in one that is up to 0.1 eV per atom above the lowest, with another gap and another ranking of the magnetic orders. In our tests, r²SCAN's volumes for metals with moments on plutonium ran from 6% too small to 10% too large.", "The ground state's moments on plutonium are the spins alone, without the orbital moments that spin–orbit coupling brings. The real moments on plutonium, and their order, may be quite different, and in many such metals they vanish.", "DFT can miss strong correlation in the 5f bands of plutonium, so the real states at the Fermi level may be quite different.", "r²SCAN can give a metal moments that are too large, or that the real one lacks, and can choose the wrong order."], "values": {"band_gap_eV": 0.67, "gap_type": "indirect", "valence_top_at": "near k = (0.14, 0, 1)", "conduction_bottom_at": "zone-boundary point k = (0.5, 0.5, 0)", "least_direct_gap_eV": 0.86, "least_direct_gap_at": "zone-boundary point k = (0.5, 0.5, 0)", "band_gap_with_spin_orbit_eV": null}, "structure": {"cell": {"a": 4.246, "c": 13.356}, "sites": [["Ac", "4e", 0, 0, 0.3539], ["Pu", "2a", 0, 0, 0], ["N", "4c", 0, 0.5, 0], ["N", "4e", 0, 0, 0.1633]], "relaxed_in": "r²SCAN", "starting_structure": "a calculated one from the Alexandria database"}, "ground_state": {"method": "r²SCAN", "program": "dft", "energy_above_hull_meV_per_atom": 4, "band_gap_eV": 0.0, "band_gap_with_spin_orbit_eV": 0.0, "magnetic_order": "ferromagnetic"}, "notes_on_the_results": {"notes": ["Both edges belong to the majority spin.", "The structure was relaxed as a metal's, since r²SCAN leaves it no gap.", "The remaining notes are on the crystal's structure and ground state.", "Spin–orbit coupling takes the ground state's density of states at the Fermi level from 0.27 to 0.44 per eV per atom."]}, "run_times": {"this_property": ["HSE06 single point with band energies, 2 runs (7 atoms, 147 k-points, spin-polarised): 10 min (bands at 4 k-points) and 14 min (bands at 5 k-points) on 16 vCPUs (Intel Xeon).", "PBEsol+U single point, 6 runs (7 atoms, 32 k-points, spin-polarised): 8 to 10 s each on 4 vCPUs (Intel Xeon), summing to 58 s.", "PBEsol+U search for the lowest filling of the orbitals (7 atoms, 32 k-points, spin-polarised, light settings): 68 s on 4 vCPUs (Intel Xeon).", "HSE06 single point (7 atoms, 147 k-points, spin-polarised): 2.0 min on 16 vCPUs (Intel Xeon).", "Together these used 7.1 vCPU-hours."]}}